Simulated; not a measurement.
{"material": "amorphous In₇Se₆₉Te₂₄", "nominal_atomic_percent": {"In": 7.0, "Se": 69.0, "Te": 24.0}, "how_its_cells_were_made": "A learned potential (a NEP) cooled 6 melts of about 100 atoms (starting temperature 1200 K) at 0.7 K/ps, under 0.3 GPa, and another, PET-MAD, annealed them. VASP, in r²SCAN+rVV10 without spin, then relaxed each glass's atoms and volume at 0 K. The melts were cooled under a load, which was chosen to bring six trial glasses near their measured densities. So fast a quench leaves more disorder than a real glass has, and the composition may really crystallise or unmix.", "cell": "Number 4 of 5. One cell's values scatter about the glass's.", "atoms_in_the_cell": {"In": 8, "Se": 70, "Te": 24}, "structure": {"method": "A learned potential's quench, last relaxed in r²SCAN+rVV10 by our DFT code.", "cubic_cell_side_angstrom": 14.668, "positions_angstrom": {"In": [[3.61, 7.08, 4.42], [1.49, 4.07, 13.34], [2.13, 4.44, 2.53], [13.61, 6.85, 11.67], [3.07, 6.66, 11.09], [3.82, 6.69, 0.26], [5.54, 9.46, 12.76], [0.47, 4.31, 9.88]], "Se": [[3.67, 14.63, 7.79], [8.61, 10.69, 6.68], [9.48, 11.34, 13.5], [8.99, 1.98, 12.91], [2.13, 9.77, 4.72], [4.88, 13.01, 10.71], [5.82, 7.76, 5.65], [4.35, 6.77, 8.77], [2.85, 3.94, 11.02], [12.31, 14.52, 1.19], [3.67, 4.03, 0.37], [1.93, 7.07, 2.39], [6.57, 0.16, 0.66], [5.47, 9.99, 6.28], [12.35, 1.61, 4.45], [3.64, 10.09, 14.53], [7.34, 12.23, 3.36], [7.92, 2.54, 3.89], [12.67, 10.61, 9.35], [7.81, 6.04, 3.18], [5.18, 8.33, 1.92], [6.12, 12.64, 1.37], [3.54, 9.56, 10.82], [14.62, 3.77, 0.97], [10.0, 8.13, 11.59], [1.52, 1.22, 13.3], [13.37, 12.46, 3.87], [12.81, 8.67, 13.34], [13.81, 3.57, 7.7], [11.29, 6.85, 10.07], [13.5, 9.14, 5.59], [1.23, 12.63, 12.06], [12.51, 1.14, 12.55], [10.45, 8.8, 3.72], [7.89, 7.22, 8.51], [1.36, 12.32, 9.73], [10.72, 5.05, 14.03], [0.08, 11.2, 0.53], [12.77, 13.74, 13.74], [11.74, 5.93, 6.18], [3.6, 13.39, 4.81], [6.1, 4.68, 2.29], [0.4, 10.23, 9.43], [5.55, 1.44, 7.54], [4.56, 4.51, 4.08], [8.18, 9.39, 13.73], [8.07, 8.75, 10.21], [13.43, 6.9, 4.86], [0.61, 6.99, 9.68], [9.92, 3.7, 7.61], [0.98, 3.46, 4.74], [7.22, 0.77, 9.01], [10.01, 11.61, 1.14], [13.64, 4.27, 12.06], [7.47, 7.99, 1.8], [1.82, 6.13, 6.16], [9.18, 12.16, 9.7], [3.84, 0.64, 13.85], [9.74, 14.18, 10.67], [3.29, 5.02, 7.62], [10.97, 13.37, 7.28], [6.46, 11.89, 12.02], [0.88, 1.2, 10.19], [9.08, 3.96, 9.81], [1.62, 6.85, 13.37], [11.83, 2.5, 8.47], [9.99, 13.92, 1.52], [5.4, 6.83, 12.72], [8.8, 0.81, 5.22], [0.02, 1.42, 3.96]], "Te": [[7.44, 12.84, 7.86], [1.59, 12.81, 1.7], [1.89, 10.14, 12.68], [5.07, 0.74, 11.61], [6.94, 3.29, 13.76], [6.58, 14.13, 4.96], [3.06, 10.16, 7.06], [13.11, 0.1, 10.3], [11.54, 3.73, 3.24], [0.11, 12.17, 6.04], [9.65, 7.49, 5.63], [3.65, 11.54, 3.24], [13.44, 10.16, 2.69], [8.46, 5.6, 13.06], [12.07, 8.53, 8.02], [8.04, 14.28, 12.97], [10.82, 6.61, 1.51], [10.7, 11.53, 5.47], [6.78, 5.04, 9.3], [13.36, 14.29, 7.0], [1.6, 1.52, 7.72], [13.4, 7.39, 0.79], [0.69, 1.31, 1.18], [9.46, 2.61, 1.86]]}}, "density": {"method": "The volume that VASP's r²SCAN+rVV10 gave after the learned potential's quench.", "known_error": "It was about 4% under the measured density in 32 chalcogenide glasses and films.", "g_per_cm3": 5.0}, "thermal_conductivity": {"method": "Calculated by the harmonic theory of Allen and Feldman, in r²SCAN+rVV10 without spin, by our plane-wave PAW DFT code. That relaxed the cell's atoms again at its volume, to 0.003 eV/Å, and found its force constants by perturbation theory, at 300 eV and Γ. They were interpolated to 4×4×4 wavevectors. The long-ranged forces of the Born charges are left out in this cell, where the filled and empty levels at that k-point, which may be a defect's, lie within 0.5 eV, and the levels there are smeared by 0.05 eV. A mode's diffusivity sums its couplings to the others by the heat flux, and we gave that sum's delta function a Gaussian's standard deviation of 0.3 meV, which is four spacings of the lower half of the modes. The modes have Bose–Einstein statistics, and the structure is frozen at every temperature. Anharmonicity, the long free paths of sound waves, any electrons' heat and a film's interfaces are left out.", "known_error": "It usually reads low, and it failed its check on changes. For about 35 chalcogenide glasses and films at room temperature, it gave a median of about 0.75 of the measured value, and 0.6 to 1.15 for eight in ten. Most bulk selenides read about 0.7, as did Ge₂Sb₂Te₅, the best-measured film, while one laboratory's films and two Te-rich glasses mostly read high. It followed the changes among bulk Ge–Ga–Se glasses, but among like tellurides it did worse than assuming none. Other temperatures are unchecked, and many such glasses soften or crystallise below 600 K.", "at_300_k_w_per_m_k": 0.145, "along_x_y_and_z_at_300_k_w_per_m_k": [0.152, 0.128, 0.154], "by_temperature_w_per_m_k": {"100 K": 0.136, "150 K": 0.141, "200 K": 0.143, "250 K": 0.144, "300 K": 0.145, "400 K": 0.146, "500 K": 0.146, "600 K": 0.146}}, "notes_on_the_results": {"remarks": ["One melt gave no relaxation. The relaxation stalled."]}, "run_times": ["r²SCAN+rVV10 relaxation, perturbation theory and Allen–Feldman sums in our DFT code (102 atoms): 1,134 s on 16 vCPUs (AMD EPYC)."]}